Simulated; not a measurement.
{"series": "XPS lines: one dangling bond's passivants (at H107, a dangling bond on As, backed by one Al, one Ga and one In) in a stack of Al₂O₃ on As-terminated In₀.₅Ga₀.₅As(001), by the passivant", "what_changes": "the passivant. The atom with the hole differs too, as each member says", "about": "These values are gathered from the members' own records, and the series may have further members that aren't given here. A pair of members is compared in the methods that have both. The methods disagree on it if two put it in opposite orders, each by more than any stated margin, and it's otherwise too close to tell if one is within that margin. Signs are counted likewise. A percentage is null where the mean size is within the margin. Agreement between methods doesn't show that they're right.", "quantities": [{"quantity": "the change that the defect makes in an atom's Al 2p binding energy, in eV, with the defect in charge −2", "methods_and_checks": ["XPS binding energies by ΔSCF in VASP 6.6.1, with plane waves to 420 eV and PAW potentials, in the screened hybrid HSE06, the meta-GGA r²SCAN and the GGA PBEsol, each self-consistent. A binding energy is the total energy with one core electron taken from one atom, less the ground state's, with the atoms held. The valence electrons relax about the hole. The hole is spherical and has no spin, and the other core electrons are frozen, so there are no multiplets, spin–orbit splittings, satellites or widths. The structures were relaxed beforehand in our DFT code's HSE06. The runs have the one k-point (¼, ¼, ¼). The electron leaves the cell, and the hole's periodic images are removed by this study's own solution of Komsa and Pasquarello's model, with the layers' calculated optical permittivities. That leaves a lone hole at its nearest interface, with the thick layer on each side going on for ever, and with any layer of under 8.5 Å between them as it is. No layer has free carriers. The defect has the lowest form that a search found near its site, from starts that were built by rule or proposed by learned potentials. It's named as it was built, and its bonds show what it became. Only a few of the added and near atoms have a hole. Most near ones were picked for a bond to an added atom or for the largest change of their potential in our DFT code, so they aren't typical. Each charge has the spin that a search for lower electronic states found in our DFT code, and keeps it with the hole. Of the charges that stayed at the defect, those given are up to three that HSE06 has lowest as the Fermi level crosses the gap of In₀.₅Ga₀.₅As, with the one at its top, and the neutral one of a bare O vacancy. None under −4 was tried, and those over +4 only for some impurities and added protons. The defect's own images are removed by that model too, with static permittivities, and its cell is lined up with the clean stack at the far atoms. Each binding energy is calculated as a difference from the same line in a gas, and put on an absolute scale by the measured Al 2p at 79.33 eV in Al(C₅H₇O₂)₃ (as given in Schaaf, Lawrence Berkeley Laboratory preprint LBL-4176, 1975, on an old scale that is probably about 0.2 eV low). A shift uses no measured value. The valence edge of In₀.₅Ga₀.₅As is its bulk's, at the layer's middle in the clean stack, in each functional's own bands, and a crystal's includes spin–orbit coupling. Its distance from this cell's last filled level is our DFT code's, with r²SCAN's for PBEsol. A measurement from the Fermi level is higher by that level's height over the edge. Against measurements, this study's HSE06 values (r²SCAN's at metals) were off on average by 0.32 eV (28.4%) in 55 shifts of atoms at interfaces or defects (with the right sign in 50 of the 51 of 0.3 eV or more), 0.33 eV (12.1%) in 16 shifts between layers (with the right sign in 16 of the 16 of 0.3 eV or more) and 0.42 eV (42% of a typical shift of 1 eV) in 38 lines counted from another element's or from a metal's Fermi level. Our marks are 25% with nine right signs in ten for each of the first two groups, and 0.5 eV for the third. By those, the first misses. Without GeO₂'s values, whose miss led us to change Ge's PAW file, the first group was 0.29 eV (26.6%) off, and the first misses. 49 more measured values have no calculated one. A measured peak's assignment to a bonding is itself often inferred, and some were measured on another shell, as Ga's and Ge's 3d. As a test of the frozen core, HSE06's shifts between gas molecules were set against all-electron ΔSCF in PySCF: Al 2p was, on average over 2 shifts, 0.15 eV (12%) off. Each value is one atom's, in one small model, and atoms of one bonding differ by a few tenths of an eV in a glass. The core is frozen but for the hole."], "members": [{"member": "a dangling bond on As, backed by one Al, one Ga and one In, with F (built at H107), 0.1 Å into the In₀.₅Ga₀.₅As from interface 2: Al188, bonded to the added F, with bonds to four O, one As and one F", "note": "With the defect in charge −2, the defect has rebonded, and left the site at which it was built; the passivant has left the defect's own atoms, and bonds to Al188.", "HSE06": -0.77, "r²SCAN": -0.74, "PBEsol": -0.71}, {"member": "a dangling bond on As, backed by one Al, one Ga and one In, with OH (built at H107), 0.1 Å into the In₀.₅Ga₀.₅As from interface 2: Al188, bonded to the added O, with bonds to five O and one As", "note": "With the defect in charge −2, the defect has rebonded, and left the site at which it was built; the passivant has left the defect's own atoms, and bonds to Al152 and Al188.", "HSE06": -0.86, "r²SCAN": -0.83, "PBEsol": -0.79}], "agreement": {"margin": 0.1, "all methods": {"on_each_member's_sign": {"agree": 2, "disagree": 0}, "on_each_pair's_order": {"agree": 0, "disagree": 0, "too_close_to_tell": 1}}, "r²SCAN against HSE06": {"on_each_member's_sign": {"agree": 2, "disagree": 0}, "on_each_pair's_order": {"agree": 0, "disagree": 0, "too_close_to_tell": 1}, "mean_difference": 0.03, "mean_absolute_difference_as_percent_of_the_mean_size": 3.7, "mean_absolute_difference_in_changes_between_members_as_percent_of_their_mean_size": null}, "PBEsol against HSE06": {"on_each_member's_sign": {"agree": 2, "disagree": 0}, "on_each_pair's_order": {"agree": 0, "disagree": 0, "too_close_to_tell": 1}, "mean_difference": 0.065, "mean_absolute_difference_as_percent_of_the_mean_size": 8.0, "mean_absolute_difference_in_changes_between_members_as_percent_of_their_mean_size": null}}}, {"quantity": "the change that the defect makes in an atom's As 3d binding energy, in eV, with the defect in charge −2", "methods_and_checks": ["XPS binding energies by ΔSCF in VASP 6.6.1, with plane waves to 420 eV and PAW potentials, in the screened hybrid HSE06, the meta-GGA r²SCAN and the GGA PBEsol, each self-consistent. A binding energy is the total energy with one core electron taken from one atom, less the ground state's, with the atoms held. The valence electrons relax about the hole. The hole is spherical and has no spin, and the other core electrons are frozen, so there are no multiplets, spin–orbit splittings, satellites or widths. The structures were relaxed beforehand in our DFT code's HSE06. The runs have the one k-point (¼, ¼, ¼). The electron leaves the cell, and the hole's periodic images are removed by this study's own solution of Komsa and Pasquarello's model, with the layers' calculated optical permittivities. That leaves a lone hole at its nearest interface, with the thick layer on each side going on for ever, and with any layer of under 8.5 Å between them as it is. No layer has free carriers. The defect has the lowest form that a search found near its site, from starts that were built by rule or proposed by learned potentials. It's named as it was built, and its bonds show what it became. Only a few of the added and near atoms have a hole. Most near ones were picked for a bond to an added atom or for the largest change of their potential in our DFT code, so they aren't typical. Each charge has the spin that a search for lower electronic states found in our DFT code, and keeps it with the hole. Of the charges that stayed at the defect, those given are up to three that HSE06 has lowest as the Fermi level crosses the gap of In₀.₅Ga₀.₅As, with the one at its top, and the neutral one of a bare O vacancy. None under −4 was tried, and those over +4 only for some impurities and added protons. The defect's own images are removed by that model too, with static permittivities, and its cell is lined up with the clean stack at the far atoms. Each binding energy is calculated as a difference from the same line in a gas. A shift uses no measured value. The valence edge of In₀.₅Ga₀.₅As is its bulk's, at the layer's middle in the clean stack, in each functional's own bands, and a crystal's includes spin–orbit coupling. Its distance from this cell's last filled level is our DFT code's, with r²SCAN's for PBEsol. A measurement from the Fermi level is higher by that level's height over the edge. Against measurements, this study's HSE06 values (r²SCAN's at metals) were off on average by 0.32 eV (28.4%) in 55 shifts of atoms at interfaces or defects (with the right sign in 50 of the 51 of 0.3 eV or more), 0.33 eV (12.1%) in 16 shifts between layers (with the right sign in 16 of the 16 of 0.3 eV or more) and 0.42 eV (42% of a typical shift of 1 eV) in 38 lines counted from another element's or from a metal's Fermi level. Our marks are 25% with nine right signs in ten for each of the first two groups, and 0.5 eV for the third. By those, the first misses. Without GeO₂'s values, whose miss led us to change Ge's PAW file, the first group was 0.29 eV (26.6%) off, and the first misses. 49 more measured values have no calculated one. A measured peak's assignment to a bonding is itself often inferred, and some were measured on another shell, as Ga's and Ge's 3d. Of the shifts in the first two groups, As's 2 were 0.53 eV (54%) off. As a test of the frozen core, HSE06's shifts between gas molecules were set against all-electron ΔSCF in PySCF: As 3d was, in one shift, 0.16 eV (4%) too large. Each value is one atom's, in one small model, and atoms of one bonding differ by a few tenths of an eV in a glass. The core is frozen but for the hole."], "members": [{"member": "a dangling bond on As, backed by one Al, one Ga and one In, with F (built at H107), 0.1 Å into the In₀.₅Ga₀.₅As from interface 2: As2, 1.7 Å from the defect's centre, with bonds to one Al, one Ga and one In", "note": "With the defect in charge −2, the defect has rebonded, and left the site at which it was built; the passivant has left the defect's own atoms, and bonds to Al188.", "HSE06": -1.72, "r²SCAN": -1.72, "PBEsol": -1.51}, {"member": "a dangling bond on As, backed by one Al, one Ga and one In, with OH (built at H107), 0.1 Å into the In₀.₅Ga₀.₅As from interface 2: As2, 2.3 Å from the defect's centre, with bonds to one Al, one Ga and one In", "note": "With the defect in charge −2, the defect has rebonded, and left the site at which it was built; the passivant has left the defect's own atoms, and bonds to Al152 and Al188.", "HSE06": -1.7, "r²SCAN": -1.69, "PBEsol": -1.49}], "agreement": {"margin": 0.1, "all methods": {"on_each_member's_sign": {"agree": 2, "disagree": 0}, "on_each_pair's_order": {"agree": 0, "disagree": 0, "too_close_to_tell": 1}}, "r²SCAN against HSE06": {"on_each_member's_sign": {"agree": 2, "disagree": 0}, "on_each_pair's_order": {"agree": 0, "disagree": 0, "too_close_to_tell": 1}, "mean_difference": 0.005, "mean_absolute_difference_as_percent_of_the_mean_size": 0.3, "mean_absolute_difference_in_changes_between_members_as_percent_of_their_mean_size": null}, "PBEsol against HSE06": {"on_each_member's_sign": {"agree": 2, "disagree": 0}, "on_each_pair's_order": {"agree": 0, "disagree": 0, "too_close_to_tell": 1}, "mean_difference": 0.21, "mean_absolute_difference_as_percent_of_the_mean_size": 12.3, "mean_absolute_difference_in_changes_between_members_as_percent_of_their_mean_size": null}}}, {"quantity": "the change that the defect makes in an atom's Al 2p binding energy, in eV, with the defect in charge −1", "methods_and_checks": ["XPS binding energies by ΔSCF in VASP 6.6.1, with plane waves to 420 eV and PAW potentials, in the screened hybrid HSE06, the meta-GGA r²SCAN and the GGA PBEsol, each self-consistent. A binding energy is the total energy with one core electron taken from one atom, less the ground state's, with the atoms held. The valence electrons relax about the hole. The hole is spherical and has no spin, and the other core electrons are frozen, so there are no multiplets, spin–orbit splittings, satellites or widths. The structures were relaxed beforehand in our DFT code's HSE06. The runs have the one k-point (¼, ¼, ¼). The electron leaves the cell, and the hole's periodic images are removed by this study's own solution of Komsa and Pasquarello's model, with the layers' calculated optical permittivities. That leaves a lone hole at its nearest interface, with the thick layer on each side going on for ever, and with any layer of under 8.5 Å between them as it is. No layer has free carriers. The defect has the lowest form that a search found near its site, from starts that were built by rule or proposed by learned potentials. It's named as it was built, and its bonds show what it became. Only a few of the added and near atoms have a hole. Most near ones were picked for a bond to an added atom or for the largest change of their potential in our DFT code, so they aren't typical. Each charge has the spin that a search for lower electronic states found in our DFT code, and keeps it with the hole. Of the charges that stayed at the defect, those given are up to three that HSE06 has lowest as the Fermi level crosses the gap of In₀.₅Ga₀.₅As, with the one at its top, and the neutral one of a bare O vacancy. None under −4 was tried, and those over +4 only for some impurities and added protons. The defect's own images are removed by that model too, with static permittivities, and its cell is lined up with the clean stack at the far atoms. Each binding energy is calculated as a difference from the same line in a gas, and put on an absolute scale by the measured Al 2p at 79.33 eV in Al(C₅H₇O₂)₃ (as given in Schaaf, Lawrence Berkeley Laboratory preprint LBL-4176, 1975, on an old scale that is probably about 0.2 eV low). A shift uses no measured value. The valence edge of In₀.₅Ga₀.₅As is its bulk's, at the layer's middle in the clean stack, in each functional's own bands, and a crystal's includes spin–orbit coupling. Its distance from this cell's last filled level is our DFT code's, with r²SCAN's for PBEsol. A measurement from the Fermi level is higher by that level's height over the edge. Against measurements, this study's HSE06 values (r²SCAN's at metals) were off on average by 0.32 eV (28.4%) in 55 shifts of atoms at interfaces or defects (with the right sign in 50 of the 51 of 0.3 eV or more), 0.33 eV (12.1%) in 16 shifts between layers (with the right sign in 16 of the 16 of 0.3 eV or more) and 0.42 eV (42% of a typical shift of 1 eV) in 38 lines counted from another element's or from a metal's Fermi level. Our marks are 25% with nine right signs in ten for each of the first two groups, and 0.5 eV for the third. By those, the first misses. Without GeO₂'s values, whose miss led us to change Ge's PAW file, the first group was 0.29 eV (26.6%) off, and the first misses. 49 more measured values have no calculated one. A measured peak's assignment to a bonding is itself often inferred, and some were measured on another shell, as Ga's and Ge's 3d. As a test of the frozen core, HSE06's shifts between gas molecules were set against all-electron ΔSCF in PySCF: Al 2p was, on average over 2 shifts, 0.15 eV (12%) off. Each value is one atom's, in one small model, and atoms of one bonding differ by a few tenths of an eV in a glass. The core is frozen but for the hole."], "members": [{"member": "a dangling bond on As, backed by one Al, one Ga and one In, with F (built at H107), 0.3 Å into the In₀.₅Ga₀.₅As from interface 2: Al188, bonded to the added F, with bonds to four O, one As and one F", "note": "With the defect in charge −1, the defect has rebonded, and left the site at which it was built; the passivant has left the defect's own atoms, and bonds to Al188.", "HSE06": -0.74, "r²SCAN": -0.72, "PBEsol": -0.7}, {"member": "a dangling bond on As, backed by one Al, one Ga and one In, with OH (built at H107), 0.1 Å into the In₀.₅Ga₀.₅As from interface 2: Al188, bonded to the added O, with bonds to five O and one As", "note": "With the defect in charge −1, the defect has rebonded, and left the site at which it was built; the passivant has left the defect's own atoms, and bonds to Al152 and Al188.", "HSE06": -0.57, "r²SCAN": -0.55, "PBEsol": -0.52}], "agreement": {"margin": 0.1, "all methods": {"on_each_member's_sign": {"agree": 2, "disagree": 0}, "on_each_pair's_order": {"agree": 1, "disagree": 0}}, "r²SCAN against HSE06": {"on_each_member's_sign": {"agree": 2, "disagree": 0}, "on_each_pair's_order": {"agree": 1, "disagree": 0}, "mean_difference": 0.02, "mean_absolute_difference_as_percent_of_the_mean_size": 3.1, "mean_absolute_difference_in_changes_between_members_as_percent_of_their_mean_size": 0.0}, "PBEsol against HSE06": {"on_each_member's_sign": {"agree": 2, "disagree": 0}, "on_each_pair's_order": {"agree": 1, "disagree": 0}, "mean_difference": 0.045, "mean_absolute_difference_as_percent_of_the_mean_size": 6.9, "mean_absolute_difference_in_changes_between_members_as_percent_of_their_mean_size": 5.9}}}, {"quantity": "the change that the defect makes in an atom's As 3d binding energy, in eV, with the defect in charge −1", "methods_and_checks": ["XPS binding energies by ΔSCF in VASP 6.6.1, with plane waves to 420 eV and PAW potentials, in the screened hybrid HSE06, the meta-GGA r²SCAN and the GGA PBEsol, each self-consistent. A binding energy is the total energy with one core electron taken from one atom, less the ground state's, with the atoms held. The valence electrons relax about the hole. The hole is spherical and has no spin, and the other core electrons are frozen, so there are no multiplets, spin–orbit splittings, satellites or widths. The structures were relaxed beforehand in our DFT code's HSE06. The runs have the one k-point (¼, ¼, ¼). The electron leaves the cell, and the hole's periodic images are removed by this study's own solution of Komsa and Pasquarello's model, with the layers' calculated optical permittivities. That leaves a lone hole at its nearest interface, with the thick layer on each side going on for ever, and with any layer of under 8.5 Å between them as it is. No layer has free carriers. The defect has the lowest form that a search found near its site, from starts that were built by rule or proposed by learned potentials. It's named as it was built, and its bonds show what it became. Only a few of the added and near atoms have a hole. Most near ones were picked for a bond to an added atom or for the largest change of their potential in our DFT code, so they aren't typical. Each charge has the spin that a search for lower electronic states found in our DFT code, and keeps it with the hole. Of the charges that stayed at the defect, those given are up to three that HSE06 has lowest as the Fermi level crosses the gap of In₀.₅Ga₀.₅As, with the one at its top, and the neutral one of a bare O vacancy. None under −4 was tried, and those over +4 only for some impurities and added protons. The defect's own images are removed by that model too, with static permittivities, and its cell is lined up with the clean stack at the far atoms. Each binding energy is calculated as a difference from the same line in a gas. A shift uses no measured value. The valence edge of In₀.₅Ga₀.₅As is its bulk's, at the layer's middle in the clean stack, in each functional's own bands, and a crystal's includes spin–orbit coupling. Its distance from this cell's last filled level is our DFT code's, with r²SCAN's for PBEsol. A measurement from the Fermi level is higher by that level's height over the edge. Against measurements, this study's HSE06 values (r²SCAN's at metals) were off on average by 0.32 eV (28.4%) in 55 shifts of atoms at interfaces or defects (with the right sign in 50 of the 51 of 0.3 eV or more), 0.33 eV (12.1%) in 16 shifts between layers (with the right sign in 16 of the 16 of 0.3 eV or more) and 0.42 eV (42% of a typical shift of 1 eV) in 38 lines counted from another element's or from a metal's Fermi level. Our marks are 25% with nine right signs in ten for each of the first two groups, and 0.5 eV for the third. By those, the first misses. Without GeO₂'s values, whose miss led us to change Ge's PAW file, the first group was 0.29 eV (26.6%) off, and the first misses. 49 more measured values have no calculated one. A measured peak's assignment to a bonding is itself often inferred, and some were measured on another shell, as Ga's and Ge's 3d. Of the shifts in the first two groups, As's 2 were 0.53 eV (54%) off. As a test of the frozen core, HSE06's shifts between gas molecules were set against all-electron ΔSCF in PySCF: As 3d was, in one shift, 0.16 eV (4%) too large. Each value is one atom's, in one small model, and atoms of one bonding differ by a few tenths of an eV in a glass. The core is frozen but for the hole."], "members": [{"member": "a dangling bond on As, backed by one Al, one Ga and one In, with F (built at H107), 0.3 Å into the In₀.₅Ga₀.₅As from interface 2: As2, 1.6 Å from the defect's centre, with bonds to one Al, one Ga and one In", "note": "With the defect in charge −1, the defect has rebonded, and left the site at which it was built; the passivant has left the defect's own atoms, and bonds to Al188.", "HSE06": -1.55, "r²SCAN": -1.56, "PBEsol": -1.36}, {"member": "a dangling bond on As, backed by one Al, one Ga and one In, with OH (built at H107), 0.1 Å into the In₀.₅Ga₀.₅As from interface 2: As2, 2.3 Å from the defect's centre, with bonds to one Al, one Ga and one In", "note": "With the defect in charge −1, the defect has rebonded, and left the site at which it was built; the passivant has left the defect's own atoms, and bonds to Al152 and Al188.", "HSE06": -1.25, "r²SCAN": -1.24, "PBEsol": -1.03}], "agreement": {"margin": 0.1, "all methods": {"on_each_member's_sign": {"agree": 2, "disagree": 0}, "on_each_pair's_order": {"agree": 1, "disagree": 0}}, "r²SCAN against HSE06": {"on_each_member's_sign": {"agree": 2, "disagree": 0}, "on_each_pair's_order": {"agree": 1, "disagree": 0}, "mean_difference": 0.0, "mean_absolute_difference_as_percent_of_the_mean_size": 0.7, "mean_absolute_difference_in_changes_between_members_as_percent_of_their_mean_size": 6.7}, "PBEsol against HSE06": {"on_each_member's_sign": {"agree": 2, "disagree": 0}, "on_each_pair's_order": {"agree": 1, "disagree": 0}, "mean_difference": 0.205, "mean_absolute_difference_as_percent_of_the_mean_size": 14.6, "mean_absolute_difference_in_changes_between_members_as_percent_of_their_mean_size": 10.0}}}]}